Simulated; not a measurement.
{"formula": "CrGeTe3", "space_group": "R-3", "property": "relaxed structure and formation energy", "method": {"name": "r²SCAN+rVV10", "program": "dft", "known_error": "On layered crystals in our tests, it missed measured formation enthalpies by 0.08 eV per atom and volumes by 1.9% on average. Its competing phases and elements may have used any of our builds. Put on one zero, their energies agreed within 0.13 meV per atom in nine of ten, but about one magnetic run in fifty ended in another state."}, "notes": ["The values with spin–orbit coupling rest on a further run, with no atom moved and the spins started along c. All the others leave it out.", "The hull is built from a list of measured and predicted phases of these elements, in the same method. Most of those were relaxed by a learned potential and then loosely by DFT, which in a few left the potential's cell as it was.", "In our tests the cohesive energies of 22 transition metals missed by 0.4 eV per atom on average, and a compound carries its elements' errors in proportion.", "Our list of phases has no other structure of this formula, so none was compared.", "Without a U, the gap in r²SCAN+rVV10 of a compound with moments on an open d shell can be several times too narrow.", "With spin–orbit coupling a gap in r²SCAN+rVV10 is usually too narrow, so it needn't be nearer the real one than the gap without.", "r²SCAN+rVV10 can choose the wrong magnetic order, or give one to a crystal that really has none."], "values": {"formation_energy_eV_per_atom": -0.301, "energy_above_hull_meV_per_atom": 0, "cohesive_energy_eV_per_atom": 3.37, "band_gap_eV": 0.59, "gap_is_direct": false, "least_direct_gap_eV": 1.01, "density_g_per_cm3": 5.95, "volume_Å3_per_atom": 28.34, "magnetic_order": "ferromagnetic", "kind_of_order_is_decided_in_this_method": true, "net_moment_μB_per_formula_unit": 3.0, "formation_energy_with_spin_orbit_eV_per_atom": -0.295, "band_gap_with_spin_orbit_eV": 0.36, "dimensions_of_bonding": 2, "is_polar": false, "nearest_neighbours_Å": {"Ge–Ge": 2.38, "Ge–Te": 2.59, "Cr–Te": 2.78}, "neighbours": {"Cr": "6 Te at 2.78 Å [CrTe₆ octahedron, angles 85 to 101°]", "Ge": "1 Ge at 2.38 Å and 3 Te at 2.59 Å [GeTe₃, with angles of 116°]", "Te": "1 Ge at 2.59 Å and 2 Cr at 2.78 Å"}, "shortest_distances_of_other_pairs_Å": {"Cr–Cr": 3.97}, "lowest_mixture_of_other_formulas": [{"formula": "Cr5Te8", "space_group": "C2/m", "share_of_atoms": 0.52, "formation_energy_eV_per_atom": -0.442, "structure_is_from": "the Materials Project"}, {"formula": "GeTe", "space_group": "R-3m", "share_of_atoms": 0.4, "formation_energy_eV_per_atom": -0.069, "structure_is_from": "Alexandria"}, {"formula": "Te", "share_of_atoms": 0.08}], "energy_above_that_mixture_meV_per_atom": -44}, "measured": ["Measured at 270 K: a = 6.809 Å and c = 20.444 Å (Carteaux et al., Journal of Physics: Condensed Matter 7, 69, 1995; COD 1543733). The relaxed volume is 3.6% larger. In the measured cell, the relaxed fractional coordinates put every atom within 0.09 Å of its measured place.", "The measured magnetic order is ferromagnetic, at 2 K, by SQUID magnetometry, on a single crystal (Wang et al., arXiv:2301.02974, 2023).", "The measured net moment is about 3 μB per formula unit, at 2 K, by SQUID magnetometry, on a single crystal (Zhu et al., arXiv:2107.03835, 2021).", "The measured Curie temperature is 66 K, by heat capacity, on a single crystal (Liu et al., arXiv:2203.00817, 2022).", "The measured direction of the moments is along c, at 2 K, by magnetometry, on a single crystal (Liu and Petrovic, arXiv:1901.02876, 2019).", "The measured spin-wave stiffness is 38 ± 7 meV Å², a mean over directions, at low temperatures, from magnetisation by Bloch's law, on single crystals (Shu and Kong, arXiv:2102.00948, 2021).", "The measured Debye temperature is 198 K, from the low-temperature heat capacity, on a single crystal (Liu et al., arXiv:2203.00817, 2022).", "The measured thermal conductivity of the lattice is about 5.34 W/(m K), in the basal plane, at 300 K, on a single crystal (Liu et al., arXiv:2203.00817, 2022).", "The measured highest Raman-active phonon that isn't an LO mode is 297 cm⁻¹, at 8 K, by Raman spectroscopy, on a single crystal (Tian et al., arXiv:1410.1898, 2014).", "A real order can be non-collinear, or repeat over a longer distance than any of the few arrangements that are calculated.", "A measured moment includes the orbital part, which a calculation without spin–orbit coupling leaves out.", "Measured: band gap 0.6 eV (indirect, approximate).", "Measured: density 6.091 g/cm³ (trigonal, 293 K, calculated from X-ray cell).", "Measured: net moment 0.6 μB/atom (roughly, at 2 K, by SQUID magnetometry, on a single crystal).", "Measured: saturation moment per atom 0.6 μB (layered van der Waals honeycomb, single crystal, 2 K, isothermal magnetization).", "Measured: volume 27.36 Å³/atom (270 K, diffraction)."], "structure": {"cell": {"a": 6.875, "c": 20.768}, "sites": [["Cr", "6c", 0, 0, 0.1658], ["Ge", "6c", 0, 0, 0.4427], ["Te", "18f", -0.0029, 0.3671, 0.583]], "relaxed_in": "r²SCAN+rVV10", "before_relaxation": {"source": "a measured one from the Crystallography Open Database", "space_group": "R-3", "cell": {"a": 6.809, "c": 20.444}, "sites": [["Cr", "6c", 0, 0, 0.1698], ["Ge", "6c", 0, 0, 0.441], ["Te", "18f", 0.0037, 0.3663, 0.5851]]}}, "notes_on_the_results": {"notes": ["DFT reaches this structure both by itself and after a learned potential has taken the relaxation's first steps. No distortion of lower symmetry was looked for, except any that an order of spins or orbitals brings, so the crystal may be unstable against one.", "Through its 6 Te, Cr shares edges with 3 Cr, and corners with 6 Ge. Through its 3 Te, Ge shares corners with 6 Cr.", "The strongest bonds, judged by their lengths, form layers, and the shortest contact between those is Te–Te at 4.11 Å.", "The formation energy is relative to antiferromagnetic bcc Cr, diamond Ge and trigonal Te.", "The relaxed crystal is itself among the listed phases, one from the Materials Project, and the Materials Project or the COD lists a sample in its space group.", "The band gap is indirect, from a point near k = (0, 0, 0.43) to a point near k = (0.4, −0.23, 1.32). Both edges of the gap belong to the majority spin. The least direct gap within one spin lies at a point near k = (0.32, −0.18, 1.3). Here k is in the reciprocal axes of the conventional cell."]}, "run_times": {"relaxation_and_ground_state": ["r²SCAN+rVV10 single point, 4 runs (10 atoms, spin-polarised): from 12 s (36 k-points) to 17 s (81 k-points, light settings) on 4 vCPUs (AMD EPYC), summing to 53 s.", "r²SCAN+rVV10 single point, 11 runs (spin-polarised): from 4 s (10 atoms, 98 k-points, light settings) to 18 s (20 atoms, 54 k-points, light settings) on 16 vCPUs, summing to 2.3 min.", "r²SCAN+rVV10 relaxation, 5 runs (spin-polarised): from 6 s (10 atoms, 81 k-points, 2 steps) to 21 s (10 atoms, 81 k-points, 7 steps) on 16 vCPUs (AMD EPYC), summing to 63 s.", "r²SCAN+rVV10 single point with band energies, 6 runs (10 atoms, spin-polarised): from 9 s (50 k-points, bands at 19 k-points) to 26 s (196 k-points, bands at 30 k-points) on 16 vCPUs, summing to 93 s.", "r²SCAN+rVV10+SOC single point with band energies, 2 runs (10 atoms, 50 k-points): 58 s (bands at 19 k-points) and 5.3 min (with a search for the band edges over many further k-points) on 16 vCPUs (AMD EPYC).", "Together these used 3.0 vCPU-hours."]}}